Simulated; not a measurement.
{"formula": "CuInHfTe2S", "space_group": "Cmcm", "property": "relaxed structure and formation energy", "method": {"name": "r²SCAN", "program": "dft", "known_error": "On compounds other than oxides and halides in our tests, it missed measured formation enthalpies by 0.06 eV per atom and volumes by 1.6% on average. Its competing phases and elements may have used any of our builds. Put on one zero, their energies agreed within 0.13 meV per atom in nine of ten, but about one magnetic run in fifty ended in another state."}, "notes": ["A learned potential took the relaxation's first steps, and DFT finished it. No distortion of lower symmetry was looked for, except any that an order of spins or orbitals brings, so the crystal may be unstable against one.", "The values with spin–orbit coupling rest on a further run, with no atom moved. All the others leave it out.", "The hull is built from a list of measured and predicted phases of these elements, in the same method. Most of those were relaxed by a learned potential and then loosely by DFT, which in a few left the potential's cell as it was.", "In our tests the cohesive energies of 22 transition metals missed by 0.4 eV per atom on average, and a compound carries its elements' errors in proportion.", "Our list of phases has no other structure of this formula, so none was compared.", "r²SCAN puts Cu's and Ag's filled d levels too high, so such a compound's gap is typically 0.6 to 1.1 eV too narrow, and can close."], "caution": "Some of these results are doubtful; see the notes after them.", "values": {"formation_energy_eV_per_atom": -0.741, "energy_above_hull_meV_per_atom": 118, "cohesive_energy_eV_per_atom": 4.1, "band_gap_eV": 0.26, "gap_is_direct": true, "least_direct_gap_eV": 0.26, "density_g_per_cm3": 7.13, "volume_Å3_per_atom": 24.99, "magnetic_order": "none", "formation_energy_with_spin_orbit_eV_per_atom": -0.734, "band_gap_with_spin_orbit_eV": 0.18, "least_direct_gap_with_spin_orbit_eV": 0.18, "dimensions_of_bonding": 3, "is_polar": false, "nearest_neighbours_Å": {"Cu–S": 2.32, "Cu–Te": 2.59, "Hf–S": 2.64, "In–S": 3.19}, "neighbours": {"Cu": "2 S at 2.32 Å (117° apart), 2 Te at 2.59 Å and 4 Hf at 3.22 Å [CuS₂Te₂ tetrahedron, angles 101 to 117°]", "In": "2 S at 3.19 Å and 6 Te (2 at 3.28 and 4 at 3.56 Å)", "Hf": "2 S at 2.64 Å, 4 Te at 2.89 Å and 4 Cu at 3.22 Å [HfS₂Te₄ octahedron, angles 86 to 94°]", "Te": "1 Cu at 2.59 Å, 2 Hf at 2.89 Å and 3 In (1 at 3.28 and 2 at 3.56 Å)", "S": "2 Cu at 2.32 Å (117° apart), 2 Hf at 2.64 Å and 2 In at 3.19 Å"}, "shortest_distances_of_other_pairs_Å": {"Cu–In": 3.71, "Cu–Cu": 3.96, "In–In": 3.96, "Hf–Hf": 3.96}, "lowest_mixture_of_other_formulas": [{"formula": "InTe", "space_group": "P6_3/mmc", "share_of_atoms": 0.333, "formation_energy_eV_per_atom": -0.48, "structure_is_by_analogy": true}, {"formula": "HfS2", "space_group": "P-3m1", "share_of_atoms": 0.25, "formation_energy_eV_per_atom": -1.804, "structure_is_from": "the Materials Project"}, {"formula": "HfTe2", "space_group": "P-3m1", "share_of_atoms": 0.25, "formation_energy_eV_per_atom": -0.994, "structure_is_from": "the Materials Project"}, {"formula": "Cu", "share_of_atoms": 0.167}], "energy_above_that_mixture_meV_per_atom": 118}, "structure": {"cell": {"a": 3.958, "b": 15.112, "c": 10.024}, "sites": [["Cu", "4c", 0, 0.4738, 0.25], ["In", "4c", 0, 0.7195, 0.25], ["Hf", "4a", 0, 0, 0], ["Te", "8f", 0, 0.3645, 0.0514], ["S", "4c", 0, 0.0541, 0.25]], "relaxed_in": "r²SCAN", "before_relaxation": {"source": "a calculated one from the Open Quantum Materials Database", "space_group": "Cmcm", "cell": {"a": 3.951, "b": 15.05, "c": 10}, "sites": [["Cu", "4c", 0, 0.4734, 0.25], ["In", "4c", 0, 0.7283, 0.25], ["Hf", "4a", 0, 0, 0], ["Te", "8f", 0, 0.3623, 0.0504], ["S", "4c", 0, 0.0561, 0.25]]}}, "notes_on_the_results": {"notes": ["With a gap as narrow as this crystal's, r²SCAN can put the wrong valley lowest, as it does in Ge.", "Through its 2 Te and 2 S, Cu shares edges with 3 In and 4 Hf, and corners with 2 Cu (Cu–S–Cu 117°) and 4 In. Through its 6 Te and 2 S, In shares faces with 2 In, edges with 3 Cu, 4 In and 6 Hf, and corners with 4 Cu and 4 Hf. Through its 4 Te and 2 S, Hf shares edges with 4 Cu, 6 In and 2 Hf, and corners with 4 In and 2 Hf (Hf–S–Hf 144°).", "The formation energy is relative to fcc Cu, tetragonal In, hcp Hf, trigonal Te and orthorhombic S₈.", "No moments survive from a start with parallel spins.", "The band gap is direct, at Γ.", "Spin–orbit coupling changes the gap by at most a third, and on average narrows the direct gaps by under a third of the least one, so the bands are taken not to be inverted by it."]}, "run_times": {"relaxation_and_ground_state": ["The learned potential PET-MAD, first guess at the structure, which DFT may not use (12 atoms): 9 s on 4 vCPUs (AMD EPYC).", "r²SCAN single point, 5 runs (12 atoms): from 9 s (40 k-points, light settings) to 24 s (160 k-points) on 4 vCPUs (AMD EPYC), summing to 83 s.", "r²SCAN relaxation, 2 runs (12 atoms): 8 s (120 k-points, 3 steps) and 17 s (81 k-points, 9 steps) on 16 vCPUs (AMD EPYC).", "r²SCAN single point with band energies (12 atoms, 80 k-points, bands at 99 k-points): 13 s on 16 vCPUs (AMD EPYC).", "r²SCAN single point with band energies (12 atoms, 80 k-points, bands at 18 k-points): 25 s on 4 vCPUs (AMD EPYC).", "r²SCAN+SOC single point with band energies, 2 runs (12 atoms, 40 k-points): 14 s (bands at 9 k-points) and 22 s (with a search for the band edges over many further k-points) on 16 vCPUs (AMD EPYC).", "Together these used 28 vCPU-minutes."]}}